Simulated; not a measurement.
{"property": "migration barrier of a dopant or an impurity", "host": "GaAs", "host_structure": "zinc-blende", "guest": "Al", "defect": "interstitial Al", "charge": 1, "unpaired_electrons": 0, "choice_of_charge": "A rough first look in r²SCAN tried the charges +3 and +1. This one was taken as the lowest of those over part of the gap. It needn't be the stable one at a given Fermi level.", "definition": "The highest point of the lowest path that was found on which the guest can travel without end in at least one direction, counted from the defect's lowest form (a form is a relaxed local minimum), at a fixed charge and spin. As for diffusion in equilibrium, the path needn't pass through that form, though a guest that starts there has to get out of it first. The guest may take a host atom's site while that atom stays beside it (within 3.3 Å for the lowest form, unless the path has a lower one, and about 4.7 Å on the way, or 0.3 Å more in the larger cell). It leaves out the energy to form the defect, and any trapping at others.", "method": "Plane-wave PAW DFT in our DFT code, on the host's r²SCAN lattice, with the supercell fixed and all atoms free. Forms were relaxed from many starts and joined by climbing-image elastic bands, in r²SCAN at 420 eV, in 64 sites with 2×2×2 k-points. The search then went on from its low forms and hops in 216 sites with one mean-value k-point. In all it took 97 relaxations and 60 bands in r²SCAN. r²SCAN's barrier is from single points on the deciding structures, at 520 eV with 2×2×2 k-points. HSE06's adds to each of those the change from r²SCAN to HSE06 in the 64-site cell, where both relaxed the forms and the bands. HSE06 had no search of its own. The barrier has no spin polarisation. Single points at 420 eV, with the searches' k-points, then tested the lowest form and the highest saddle against r²SCAN's triplet and, if that lay under 2.5 eV above, against a start with opposite spins. Warnings about magnetism can come from those. A charged cell has a uniform background, and no correction, which would nearly cancel in a barrier. There is no zero-point, thermal, spin–orbit or added dispersion term.", "known_errors": "Against measured barriers of interstitials, r²SCAN missed 13 in covalent semiconductors, mostly silicon, by 0.11 eV on average (at worst 0.75 too low); 5 of H, Li and He in TiO₂, SnO₂ and In₂O₃ by 0.42 eV on average (at worst 1.15 too low); and 10 loosely measured ones, most in nitrides, by 0.43 eV on average (at worst 1.15 too low). HSE06 did about as well. None was of a halogen or in HfO₂, ZrO₂ or Al₂O₃, and a measured barrier can include trapping or be along a harder direction. The search can miss a lower form or path. A second one, with other random starts and twice the effort, moved 3 of 97 barriers by over 0.1 eV. VASP, on the same structures, came within 0.02 eV of 18 r²SCAN barriers of closed-shell defects in hosts with a gap, on average, and 0.11 at worst.", "migration_barrier_eV": {"r2SCAN": 1.45, "HSE06": 1.45}, "r2SCAN_barrier_is_for_travel": "in all three dimensions", "directions": {"about": "These are r²SCAN's as relaxed, and those by extent count from form A. Directions and planes are in the conventional cell, and stand for their equivalents, which together may span more dimensions than one path does. All but the lowest had a lighter search, and so are upper bounds.", "r2SCAN_barriers_by_extent_of_travel_eV": {"in all three dimensions": 1.48}, "if_it_never_rests_on_a_host_site": {"r2SCAN_barrier_eV": 0.84, "from_a_form_whose_r2SCAN_energy_is_eV": 0.91, "which_is": "Al between the sites. Nearest to the guest are 4 Ga at 2.64 to 2.65 Å and 6 As at 2.84 to 2.87 Å."}}, "path": {"about": "Structures and energies here are r²SCAN's as relaxed, before the final single points, and energies count from form A. A letter stands for all of a form's copies by symmetry, and a hop may be taken either way. Up to five of the lowest forms are listed, with those on the path. Other atoms than those named may lie well off their sites.", "forms": {"A": {"r2SCAN_energy_eV": 0.0, "is": "Al on a site of Ga, with a displaced Ga atom 2.6 Å from it. Nearest to the guest are 4 As at 2.43 to 2.52 Å and 1 Ga at 2.61 Å."}, "B": {"r2SCAN_energy_eV": 0.29, "is": "Al on a site of Ga, with a displaced Ga atom 2.9 Å from it. Nearest to the guest are 4 As at 2.44 to 2.53 Å and 1 Ga at 2.91 Å."}, "C": {"r2SCAN_energy_eV": 0.91, "is": "Al between the sites. Nearest to the guest are 4 Ga at 2.64 to 2.65 Å and 6 As at 2.84 to 2.87 Å."}, "D": {"r2SCAN_energy_eV": 0.95, "is": "Al between the sites. Nearest to the guest are 4 As at 2.52 to 2.53 Å and 6 Ga at 2.94 to 2.95 Å."}, "E": {"r2SCAN_energy_eV": 1.12, "is": "Al 0.7 Å from a site of Ga, with a displaced Ga atom 2.3 Å from it. Nearest to the guest are 1 Ga at 2.34 Å and 3 As at 2.42 Å."}}, "hops": [{"hop": 1, "between": ["A", "E"], "largest_moves": "Ga by 2.5 Å, As by 1.4 Å and Al by 0.7 Å", "r2SCAN_energies_along_it_eV": [0.0, 0.14, 0.56, 0.91, 1.24, 1.34, 1.28, 1.15, 1.12]}, {"hop": 2, "between": ["C", "E"], "largest_moves": "Al by 1.8 Å, Ga by 1.5 Å and As by 1.3 Å", "r2SCAN_energies_along_it_eV": [0.91, 1.11, 1.48, 1.37, 1.18, 1.12], "is_the_highest": true}], "a_sequence_of_hops_that_repeats": [1, 2, 2, 1], "at_the_highest_saddle": "Nearest to the guest are 1 Ga at 2.40 Å and 3 As at 2.48 Å."}, "r2SCAN_as_relaxed_by_sites_in_the_supercell_eV": {"64": 1.54, "216": 1.48, "64, for the larger cell's form and saddle": 1.54}, "structures": {"about": "The cells are the host's r²SCAN ones. The atoms are those within 4.5 Å of the guest, in Å from it, as r²SCAN relaxed them. The saddle needn't lie beside the lowest form.", "space_group": "F-43m (216)", "conventional_cell_ang": [[5.667, 0.0, 0.0], [0.0, 5.667, 0.0], [0.0, 0.0, 5.667]], "supercell_ang": [[0.0, 0.0, 17.001], [17.001, 0.0, 0.0], [0.0, 17.001, 0.0]], "lowest_form": ["Al 0.00 0.00 0.00", "As -1.40 -1.40 -1.41", "As 1.47 -1.44 1.46", "As -1.44 1.47 1.46", "As 1.46 1.46 -1.44", "Ga 1.51 1.51 1.50", "Ga -2.80 -2.80 0.04", "Ga -2.80 0.04 -2.81", "Ga 0.04 -2.81 -2.81", "Ga 0.03 -2.83 2.89", "Ga -2.82 0.03 2.89", "Ga -2.83 2.90 0.02", "Ga 2.90 -2.83 0.02", "Ga 0.03 2.90 -2.83", "Ga 2.90 0.03 -2.83", "Ga 2.98 -0.09 2.97", "Ga -0.09 2.98 2.98", "Ga 2.98 2.98 -0.10"], "highest_saddle": ["Al 0.00 0.00 0.00", "Ga 1.39 1.39 -1.39", "As -0.62 -0.62 -2.32", "As -0.62 2.32 0.62", "As 2.32 -0.62 0.62", "Ga 0.92 -2.05 2.05", "Ga -2.05 0.92 2.05", "Ga -2.05 -2.05 -0.92", "As -3.36 -0.53 0.53", "As -0.53 -3.36 0.53", "As -0.53 -0.53 3.36", "Ga -1.96 0.92 -3.72", "Ga 0.92 3.72 1.96", "Ga 0.92 -1.96 -3.72", "Ga -1.96 3.72 -0.92", "Ga 3.72 0.92 1.96", "Ga 3.72 -1.96 -0.92"]}, "warnings_in_any_run_including_those_set_aside": {"cutoff_below_recommended": "The cutoff of 420 eV is below the recommended 500 eV.", "neb_end_point": "The last end point has a residual force of 0.066 eV/Å, so the barrier from this end point is underestimated.", "lost_moment": "An atom or the cell lost its initial magnetic moment."}, "run_times": ["a first look at one charge, with several r²SCAN relaxations side by side, in our DFT code (65 atoms): 651 s on 16 vCPUs (AMD EPYC).", "a stretch of the search, which is many r²SCAN relaxations and elastic bands, in our DFT code, 5 runs (65 atoms): 2,167 to 6,434 s each on 16 vCPUs (AMD EPYC).", "r²SCAN single point, in our DFT code, 2 runs (65 atoms): 62 to 69 s each on 16 vCPUs (AMD EPYC).", "a stretch of the search, which is many r²SCAN relaxations and elastic bands, in our DFT code, 2 runs (217 atoms): 2,407 to 6,459 s each on 32 vCPUs (AMD EPYC).", "r²SCAN single point, at the higher cutoff and on the finer mesh, in our DFT code, 4 runs (217 atoms): 527 to 1,371 s each on 16 vCPUs (AMD EPYC, Intel Xeon).", "relaxations in r²SCAN and then in HSE06, in our DFT code (65 atoms): 293 s on 16 vCPUs (AMD EPYC).", "elastic bands in r²SCAN and then in HSE06, with their ends' relaxations, in our DFT code, 3 runs (65 atoms): 1,636 to 2,159 s each on 16 vCPUs (AMD EPYC).", "HSE06 single point, in our DFT code (65 atoms): 289 s on 16 vCPUs (AMD EPYC).", "r²SCAN single points that test a closed shell against spin-polarised states, in our DFT code (217 atoms): 767 s on 32 vCPUs (AMD EPYC).", "r²SCAN and HSE06 single points that test a closed shell against spin-polarised states, in our DFT code, 2 runs (65 atoms): 1,859 to 1,891 s each on 16 vCPUs (AMD EPYC)."]}